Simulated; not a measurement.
{"formula": "Cu2HgSiTeS3", "space_group": "Cm", "property": "point defect", "of": {"defect": "F on S's site", "site": ["S", "4b", 0.348, 0.2834, 0.2122]}, "method": {"name": "HSE06 supercell at one k-point, with the atoms held where r²SCAN left them after a search in PBEsol, and corrected for its size", "program": "VASP 6.6.1, with our DFT code for the band gap and the permittivities, our DFT code for the step to the valence-band top, and pydefect 0.10.1 for the correction", "known_error": "Twenty donors' levels were 0.13 eV from measured ones on average, but the eight deeper than 0.1 eV were 0.3 off and the worst 1.2. Any check of this hybrid's levels against measurement, here or in the notes, used r²SCAN's step from the supercell's highest filled level to the valence-band top. None was repeated with the hybrid's own step, which is used here. That step is calculated in our DFT code, and is taken to be the same in VASP."}, "notes": ["Only the nearest neighbours are listed, so longer bonds may be left out.", "The remaining notes are on the crystal's structure and ground state.", "r²SCAN puts Cu's and Ag's filled d levels too high, so such a compound's gap is typically 0.6 to 1.1 eV too narrow, and can close."], "structure": {"cell": {"a": 8.026, "b": 7.975, "c": 6.559, "beta": 125.86}, "sites": [["Cu", "4b", 0, 0.2242, 0], ["Hg", "2a", 0.4974, 0, 0.4831], ["Si", "2a", 0.9566, 0, 0.454], ["Te", "2a", 0.341, 0, 0.7563], ["S", "2a", 0.8876, 0, 0.7272], ["S", "4b", 0.348, 0.2834, 0.2122]], "relaxed_in": "r²SCAN", "starting_structure": "a calculated one from the Open Quantum Materials Database"}, "values": {"host_band_gap_eV": 1.21, "stable_charges": [1, -1], "transition_levels": [{"charges": "+1/-1", "above_valence_band_eV": 1.08, "below_conduction_band_eV": 0.12}]}, "ground_state": {"method": "r²SCAN", "program": "our DFT code", "energy_above_hull_meV_per_atom": 91, "magnetic_order": "none"}, "notes_on_the_results": {"notes": ["Charges from +1 to −1 were calculated, in a supercell of 48 atoms whose images lie 10.3 Å apart. There, at one mean-value k-point, away from Γ, VASP relaxed 13 defect structures with PBEsol, and then, with r²SCAN, the best at each charge that the defect held. A relaxation stops, often at its first step in the second functional, once it is predicted to gain under 4 meV more in the first or 8 meV in the second, and that gain is counted. One that runs out of steps may have up to 50 meV left. The size correction (after Kumagai and Oba) uses a static permittivity of 12 to 21 by axis. Of two sites it is on the one that is lowest at a charge of +1, by 0.20 eV in PBEsol. Its other charges were started only there, and on another site its levels may differ.", "VASP then ran HSE06 on three of the defect's structures and on the perfect cell, with the atoms held. Those are the states that were stable in r²SCAN or might become so, and the hybrid hasn't tested any other charge. The valence-band top is the perfect cell's highest level, moved by HSE06's own step from its k-point to the true top, and the gap of 1.2 eV is HSE06's by our DFT code. These values leave out spin–orbit coupling, which hardly changes the ground state's gap. The step from the perfect cell's highest filled level to the valence-band top is 0.20 eV, by two HSE06 runs in our DFT code on r²SCAN's structures: the perfect supercell at its one k-point, and the crystal's own cell on a k-mesh. Having only one k-point shifts that level, usually downwards through the exact exchange, and counting the step from it cancels that error.", "As the Fermi level rises through the gap, the defect's charge goes from +1 to −1. (+1/−1) lies 1.08 eV above the valence-band top and 0.12 eV below the conduction-band bottom. It takes more than one electron at once (negative U), and there the charge 0 lies 0.11 eV higher by a hydrogen-like estimate.", "Counting from the valence-band top, the study from r²SCAN's energies, in the same gap, has (+1/−1) at 0.99 eV.", "At a charge of +1, it has 1 Si at 1.61 Å, where S had 1 Si at 2.15 Å, 2 Cu at 2.33 Å and 1 Hg at 2.68 Å (of which 2 Cu are now 3.39 to 3.47 Å away and 1 Hg is now 3.56 Å away), and lies 0.7 Å off the site, and 2 Cu atoms have moved 0.7 to 0.9 Å away from the defect's site. At a charge of −1, it has 1 Si at 1.61 Å and 1 Hg at 2.68 Å, where S had 1 Si at 2.15 Å, 2 Cu at 2.33 Å and 1 Hg at 2.68 Å (of which 2 Cu are now 3.04 to 3.63 Å away), and lies 1.3 Å off the site, and one Hg atom has moved 1.4 Å towards the defect's site."]}, "run_times": {"this_property": ["Our DFT code, r²SCAN single point (8 atoms, 60 k-points): 6 s on 4 vCPUs (AMD EPYC 9R45).", "Our DFT code, HSE06 single point with band energies (8 atoms, 80 k-points, bands at 2 k-points): 82 s on 16 vCPUs (Intel Xeon).", "Our DFT code, r²SCAN single point with band energies (8 atoms, 5×5×5 k-mesh, bands at 4 k-points): 12 s on 4 vCPUs (Intel Xeon).", "Our DFT code, r²SCAN DFPT Γ-point phonons, permittivity and Born charges with their ground state (8 atoms, 245 k-points, further k-points of its own for the field's response): 90 s on 16 vCPUs (AMD EPYC).", "pydefect, finite-size charge corrections, 14 runs: 2 to 3 s each on 4 vCPUs, summing to 29 s.", "Our DFT code, HSE06 single point of the perfect supercell for the step to the valence-band top (48 atoms, 1 k-point): 65 s on 16 vCPUs (Intel Xeon).", "Our DFT code, HSE06 single point with band edges for the step to the valence-band top (8 atoms, 125 k-points): 32 s on 16 vCPUs (Intel Xeon).", "Its runs, timed or not, include those on the perfect crystal, and the semilocal search for the defect's structures."]}}